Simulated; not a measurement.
{"formula": "WPt2", "space_group": "Immm", "property": "surface energy and work function", "of": {"face": "(0 1 1)", "termination": "Pt, with W at 1.20 Å beneath it as cut"}, "method": {"name": "r²SCAN on a slab", "program": "dft", "known_error": "In our r²SCAN tests, work functions were 0.2 eV too low on average and up to 0.7 (37 faces of 16 crystals), and five elements' mean surface energies within 21% of measurement; compounds' are untested."}, "notes": ["The surface stress is rough: in our test on one face of a metal, it went from 0.8 to 1.9 N/m with the mesh and the thickness.", "The slab is bare and stoichiometric. A learned potential (PET-OMat) chose its cut and starting positions, from which r²SCAN relaxed it. A reconstruction may have been missed, and no other thickness was tried.", "The values leave out spin–orbit coupling."], "values": {"surface_energy_J_per_m2": 2.92, "work_function_eV": 5.4, "tensile_surface_stress_averaged_over_directions_N_per_m": 4.3, "outer_atoms_move_out_from_slab_middle_A": {"Pt": -0.06}}, "structure": {"cell": {"a": 2.773, "b": 3.954, "c": 8.3}, "sites": [["W", "2a", 0, 0, 0], ["Pt", "4i", 0, 0, 0.3369]], "relaxed_in": "r²SCAN", "starting_structure": "a calculated one from the Materials Project", "slab": {"atoms": 12, "thickness_A": 14.3, "surface_cell": {"a": 2.77, "b": 4.8, "gamma": 73.2}}}, "ground_state": {"method": "r²SCAN", "program": "dft", "energy_above_hull_meV_per_atom": 0, "magnetic_order": "none"}, "notes_on_the_results": {"notes": ["The cut breaks 31.4 W–Pt (2.77 Å) and 23.5 Pt–Pt (2.71 to 2.81 Å) bonds per nm², for the two new faces together."]}, "run_times": {"this_property": ["The learned potential PET-OMat, first guess at the structure, which DFT may not use (3 atoms): 7 s on 4 vCPUs (AMD EPYC).", "The learned potential PET-OMat, screening and relaxations of candidate slabs, 3 runs (at most 112 atoms): from 17 s (1 face) to 53 s (13 faces) on 16 vCPUs, summing to 89 s.", "r²SCAN relaxation in a fixed cell, 3 runs (cell with vacuum, 4 steps): from 57 s (12 atoms, 104 k-points) to 86 s (21 atoms, 64 k-points) on 16 vCPUs, summing to 3.5 min.", "r²SCAN single point, 3 runs (cell with vacuum): from 27 s (12 atoms, 280 k-points) to 53 s (21 atoms, 144 k-points) on 16 vCPUs, summing to 1.8 min.", "r²SCAN single point, 3 runs (3 atoms): from 12 s (4,176 k-points) to 45 s (4,560 k-points) on 4 vCPUs (AMD EPYC), summing to 98 s.", "Together these used 1.9 vCPU-hours.", "These runs were for 3 cuts of its faces together."]}}